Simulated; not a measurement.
{"formula": "SnO2", "space_group": "P4_2/mnm", "property": "point defect", "of": {"defect": "interstitial H"}, "method": {"name": "HSE06 supercell at one k-point, with the atoms held where r²SCAN left them after a search in PBEsol, and corrected for its size", "program": "VASP 6.6.1, with our DFT code for the band gap and the permittivities, and pydefect 0.10.1 for the correction", "known_error": "Hydrogen's levels were 0.09 eV from measured ones on average in eight semiconductors."}, "notes": ["Charges from +1 to −1 were calculated, in a supercell of 72 atoms whose images lie 9.5 Å apart. There, at one mean-value k-point, away from Γ, VASP relaxed ten defect structures with PBEsol, and then, with r²SCAN, the best at each charge that the defect held. A relaxation stops, often at its first step in the second functional, once it is predicted to gain under 4 meV more in the first or 8 meV in the second, and that gain is counted. One that runs out of steps may have up to 50 meV left. The size correction (after Kumagai and Oba) uses a static permittivity of 9.6 to 11.9 by axis.", "Only the nearest neighbours are listed, so longer bonds may be left out.", "The remaining notes are on the crystal's structure and ground state.", "The gap of an oxide of Zn, Cd, In or tetravalent Sn in r²SCAN is often half the real one."], "caution": "Some of these results are doubtful; see the notes after them.", "values": {"host_band_gap_eV": 2.84, "stable_charges": [1, 0], "transition_levels": [{"charges": "+1/0", "above_valence_band_eV": 2.82, "below_conduction_band_eV": 0.03, "kind": "shallow donor"}]}, "structure": {"cell": {"a": 4.76, "c": 3.201}, "sites": [["Sn", "2a", 0, 0, 0], ["O", "4f", 0.3059, 0.3059, 0]], "relaxed_in": "r²SCAN", "starting_structure": "a calculated one from the Materials Project"}, "ground_state": {"method": "r²SCAN", "program": "our DFT code", "energy_above_hull_meV_per_atom": 0, "magnetic_order": "none"}, "notes_on_the_results": {"notes": ["VASP then ran HSE06 on two of the defect's structures and on the perfect cell, with the atoms held. Those are the states that were stable in r²SCAN or might become so, and the hybrid hasn't tested any other charge. The valence-band top is the perfect cell's highest level, moved by r²SCAN's step from its k-point to the true top, and the gap of 2.8 eV is HSE06's by our DFT code. These values leave out spin–orbit coupling, which hardly changes the ground state's gap.", "As the Fermi level rises through the gap, the defect's charge goes from +1 to 0. (+1/0) is shallow: no deeper state of its electron was found, and a hydrogen-like model with a calculated band mass of 0.22 free-electron masses binds it by roughly 0.025 eV. No negative state was found to be stable in the gap.", "Counting from the valence-band top, the study from r²SCAN's energies, in the same gap, has (+1/0) shallow, about 0.025 eV from the conduction-band bottom by a hydrogen-like model.", "At a charge of +1, it has 1 O at 1.00 Å.", "In HSE06 some of the charge is in a band at a charge of 0, so that state is left out.", "These further numbers aren't settled. A state at a charge of 0 isn't counted, since some of the charge is in a band. If it is counted, then by HSE06's own states, at +1 and 0, (+1/0) lies 0.67 eV inside the conduction band. The energy of so spread an electron depends on the cell. At its one k-point, the perfect crystal's lowest empty level lies 1.02 eV above the conduction-band bottom, and the electron gains up to 0.15 eV by exchange with itself.", "A shallow level's depth isn't the hybrid's own, since the model takes its mass and permittivity from the study in r²SCAN. HSE06 often makes so wide a gap too narrow, by a few tenths of an eV or, in the widest, by over 2 eV, so levels may lie further from one edge or both than is given, and one just inside the true gap may be missed.", "The remaining notes are on the crystal's structure and ground state.", "The crystal's relaxation began in space group Pnnm with 6 atoms in the primitive cell, and ended within 0.03 Å of the higher symmetry of space group P4_2/mnm."]}, "run_times": {"this_property": ["Our DFT code, r²SCAN single point (6 atoms, 175 k-points): 5 s on 4 vCPUs (AMD EPYC).", "Our DFT code, HSE06 single point (6 atoms, 175 k-points): 10 s on 16 vCPUs (AMD EPYC).", "Our DFT code, r²SCAN single point with band energies (6 atoms, 250 k-points, bands at 4 k-points): 5 s on 4 vCPUs (AMD EPYC).", "Our DFT code, r²SCAN DFPT Γ-point phonons, permittivity and Born charges with their ground state (6 atoms, 192 k-points, further k-points of its own for the field's response): 42 s on 4 vCPUs (AMD EPYC).", "pydefect, finite-size charge corrections, 11 runs: 2 to 3 s each on 4 vCPUs (AMD EPYC), summing to 23 s.", "Its runs, timed or not, include those on the perfect crystal, and the semilocal search for the defect's structures."]}}